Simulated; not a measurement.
{"formula": "Cs2RbCdH5", "space_group": "I4/mcm", "property": "effective masses", "method": {"name": "r²SCAN without spin–orbit coupling or phonons, as the bare bands' conductivity masses, averaged over each edge's carriers at 300 K", "program": "The DFT code and BoltzTraP2 26.3.1", "known_error": "In our tests against HSE06 with spin–orbit coupling, r²SCAN's mean masses were 8% off for the electrons of 12 semiconductors and 13% off for the holes of nine, which were mostly too light."}, "notes": ["A carrier's mass is the harmonic mean over directions.", "The distance to the next band is the least at one k-point, among the states within 0.1 eV of the edge.", "The remaining notes are on the crystal's structure and ground state.", "The gap in r²SCAN is typically 20 to 30% too narrow, by our tests."], "values": {"electron_mass_mₑ": 0.51, "electron_masses_by_direction_mₑ": {"in the ab plane": 0.54, "along c": 0.46}, "electron_density_of_states_mass_mₑ": 0.51, "effective_density_of_conduction_states_at_300_K_per_cm3": 9.1e+18, "conduction_bottom_at": "Γ", "distance_to_the_next_conduction_band_eV": 0.24, "hole_mass_mₑ": 1.0, "hole_masses_by_direction_mₑ": {"in the ab plane": 0.9, "along c": 1.5}, "hole_density_of_states_mass_mₑ": 1.0, "effective_density_of_valence_states_at_300_K_per_cm3": 2.6e+19, "valence_top_at": "Γ", "distance_to_the_next_valence_band_eV": 0.81}, "structure": {"cell": {"a": 8.285, "c": 12.566}, "sites": [["Cs", "8h", 0.1792, 0.6792, 0], ["Rb", "4a", 0, 0, 0.25], ["Cd", "4b", 0, 0.5, 0.25], ["H", "4c", 0, 0, 0], ["H", "16l", 0.1263, 0.6263, 0.336]], "relaxed_in": "r²SCAN", "starting_structure": "a calculated one from the Alexandria database"}, "ground_state": {"method": "r²SCAN", "program": "dft", "energy_above_hull_meV_per_atom": 15, "magnetic_order": "none"}, "run_times": {"this_property": ["r²SCAN single point with band energies, 2 runs (18 atoms, 3×3×3 k-mesh): 8 s (bands at 3 k-points) and 13 s (bands at 18 k-points) on 4 vCPUs (Intel Xeon).", "r²SCAN single point with band energies, 4 runs (18 atoms, 3×3×3 k-mesh): from 12 s (bands at 82 k-points) to 25 s (bands at 320 k-points) on 16 vCPUs (Intel Xeon), summing to 67 s.", "BoltzTraP2, band interpolation and Boltzmann transport (18 atoms, 3 bands, 167 irreducible k-points): 3 s on 4 vCPUs (AMD EPYC).", "Together these used 19 vCPU-minutes."]}}